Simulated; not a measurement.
{"series": "Guests put into the same voids of amorphous Ta₇₅Si₂₅, in which only the guest changes", "guest": "Ti", "host": "amorphous Ta₇₅Si₂₅", "what": "One extra Ti atom, put in turn into each cell's roomiest void and the roomiest that lies 4.5 Å or more from that, and the lowest way that was found out of the place in which it comes to rest. That can be the site of a host atom, which it has pushed away. These are single hops, often uphill or with neighbours moving too, and not a path across the film.", "method": "Plane-wave PAW DFT in our DFT code, in neutral cells at the host's own lattice, with a Gaussian smearing of 0.1 eV and no vibrational terms. r²SCAN relaxed the atoms to about 0.025 eV/Å, and ran climbing-image elastic bands to 0.06, at the one k-point (¼, ¼, ¼) and without the program's default test that a top has only one unstable direction. Its energies are single points with a search for lower electronic states, on a shifted 2×2×2 mesh, with a smooth cutoff centred on 510 eV, and are extrapolated to no smearing. PBEsol and RPBE have the same structures, scaled to the host's volume in that functional, with no relaxation or search of their own, so a very low barrier can come out negative. They start from r²SCAN's state, or for a foreign guest from V to Ni afresh, with a moment on it.", "search": "The learned potential PET-MAD-S 1.6 let the guest fall, up to six times, to any lower state that it found within 2 Å or behind a barrier under 0.3 eV. It then pulled it in up to 16 directions until it rested in a well 2 Å or more away, and relaxed up to six of those paths. r²SCAN ran up to four of the lowest. From r²SCAN's start, another learned potential then made bands to up to 32 points around the guest, and r²SCAN ran up to three of the lowest. Where r²SCAN met a lower start, both searches proposed again from there, for up to six rounds in all. r²SCAN's lowest band from the last start that moves the guest 1.8 Å or more is given, with any that ends in a well preferred. In 1 of the voids a like guest's result pointed to a much lower path or site, so its path, or its whole structure with this guest in its place, was tried too, with more rounds from any lower start. ", "definitions": "The solution energy is the cell's with the guest, less the host's and that of an atom of the guest's element. Where the host relaxed to a lower state once the guest was taken out, that state is the reference (host_settled_by_eV). The barrier is the path's top over its start, and the top over the element is the sum of those two. Any settling of the glass along the path counts in its top and end. An element's reference is its crystal, relaxed in each functional: hexagonal close-packed Ti. A rate is (kT/h) exp(−barrier/kT), with that prefactor assumed, for a guest that is already at the start. It ignores the hop back, and so is no rate of diffusion. Neighbours lie within 0.45 Å of the sum of the two covalent radii. Charges and volumes are Bader's, and are null where the program warned of unstable basins at or beside the guest, and for Be, whose charges proved erratic. Moments are Hirshfeld's, and in a host that is otherwise no magnet a small one on the cell alone may be an artefact. atoms_near lists those within 3.6 Å of the guest, by their x, y and z from it in Å. band is at the one k-point, and gives each image's distance of the guest from its start in Å, and its energy in eV. Of the other bands, an unfinished one was usually stopped as too high, so its top is no saddle, and one to no well ends under 0.05 eV below its top. band's_warnings are the program's own codes. estimated_change_at_a_relaxed_volume_eV comes from the pressures and the bulk modulus, and isn't included in any value.", "lab_check": "This missed its check. It rests on three loose measurements of Cu's activation energy, with a mark of 25% on average. The last probably includes the energy of solution, and our mean top over the element is 58% under it. We found no value that we could use for amorphous Ta–N, Ta–Si–N, Ti–Si–N, W–N or a carbide. In 32 scored cases in metallic glasses the same barrier was on average 53% off, and too low in all. So these single hops' barriers and rates shouldn't be taken for those of long-range diffusion. No solution energy was checked.", "known_errors": "Sites differ, so in nitrides and carbides a case's mean solution energy has a standard error of about 0.24 eV (34% of its typical size), and its mean barrier one of 0.23 eV (18%). In other hosts those are 0.16 eV (26%) and 0.18 eV (16%). A missed path leaves a barrier too high, and a missed site leaves a solution energy too high and usually its barrier too low. A settling of the glass that no run exposed counts as binding, and leaves a solution energy too low. The later rounds of the search lowered the first round's top by over 0.1 eV in 161 of 791 voids. In 5% of hops the motion across the top is chiefly the host's, so the barrier of the guest's own step may differ. In 15 cases, a search twice as hard from another seed moved 90 solution energies by a mean of 0.24 eV (31% of their mean size): 22 down and 14 up by over 0.1 eV, and at worst by 2.0. It moved 88 barriers by a mean of 0.29 eV (22% of their mean size): 22 down and 24 up by over 0.1 eV, and at worst by 2.5. It moved those 15 cases' mean barriers by a mean of 0.16 eV (12% of their mean size). Going from the one k-point to the mesh moved 1309 barriers of voids and vacancies by a mean of 0.05 eV (5% of their mean size), and a 3×3×3 mesh then moved 16 voids' barriers by a mean of 0.02 eV (1% of their mean size). VASP's r²SCAN, on the same structures, differed from 23 barriers by a mean of 0.005 eV (0.5% of their mean size). The test of a top's order left 13 voids' barriers unchanged, 12 of them in metallic glasses. Three more, in trial cells of nitrides, gave no comparison, as the repeat found a lower start. No larger cell was tried.", "the_host": {"cells": "3 periodic cells with no surface, chosen from four or five for a low energy and no strong Bragg peak, though so small a cell can be partly ordered or demixed. Learned potentials quenched them from the melt (NEP89, under 1 GPa, at about 4 and 60 K/ps). The learned PET-MAD-S 1.6 annealed each briefly and kept whichever of 770 or more local disturbances, swaps of unlike atoms among them, lowered it, and r²SCAN relaxed it to about zero stress. Such a glass can still settle further, and a deposited film can be more porous, less pure or crystalline.", "atoms_in_a_cell": {"Si": 25, "Ta": 75}, "in_r²SCAN_without_spin": {"density_g_cm3": 13.92, "one_cell's_rough_bulk_modulus_GPa": 210, "states_at_the_Fermi_level_per_eV_and_atom": 0.59, "mean_Bader_charges_e": {"Si": -1.31, "Ta": 0.44}}}, "over_the_voids": {"solution_energy_eV": {"count": 6, "mean": {"r²SCAN": 0.98, "PBEsol": 0.88, "RPBE": 0.94}, "r²SCAN's_range": [0.77, 1.28], "r²SCAN's_standard_error": 0.08, "methods'_agreement_beyond_0.05_eV": {"on_each_member's_sign": {"agree": 6, "disagree": 0}, "on_each_pair's_order": {"agree": 13, "disagree": 0, "too_close_to_tell": 2}}}, "barrier_eV": {"count": 6, "mean": {"r²SCAN": 1.31, "PBEsol": 1.22, "RPBE": 1.2}, "r²SCAN's_range": [0.84, 1.79], "r²SCAN's_standard_error": 0.14, "methods'_agreement_beyond_0.05_eV": {"on_each_member's_sign": {"agree": 6, "disagree": 0}, "on_each_pair's_order": {"agree": 14, "disagree": 0, "too_close_to_tell": 1}}}, "top_over_the_element_eV": {"count": 6, "mean": {"r²SCAN": 2.29, "PBEsol": 2.1, "RPBE": 2.14}, "r²SCAN's_range": [1.64, 2.8], "r²SCAN's_standard_error": 0.16, "methods'_agreement_beyond_0.05_eV": {"on_each_member's_sign": {"agree": 6, "disagree": 0}, "on_each_pair's_order": {"agree": 14, "disagree": 1}}}}, "voids": [{"cell": 1, "solution_energy_eV": {"r²SCAN": 1.16, "PBEsol": 1.02, "RPBE": 1.11}, "barrier_eV": {"r²SCAN": 1.08, "PBEsol": 1.04, "RPBE": 1.04}, "top_over_the_element_eV": {"r²SCAN": 2.24, "PBEsol": 2.05, "RPBE": 2.16}, "end_over_start_eV": {"r²SCAN": 0.39, "PBEsol": 0.3, "RPBE": 0.37}, "log10_of_the_hop's_rate_per_s": {"100 °C": {"r²SCAN": -1.7, "PBEsol": -1.1, "RPBE": -1.2, "spread": 0.6}, "400 °C": {"r²SCAN": 5.0, "PBEsol": 5.4, "RPBE": 5.3, "spread": 0.4}}, "in_r²SCAN": {"start's_distance_from_the_void_Å": 1.2, "at_the_start": {"neighbours": {"Si": {"count": 2, "shortest_Å": 2.42, "mean_Å": 2.58}, "Ta": {"count": 12, "shortest_Å": 2.48, "mean_Å": 3.13}}, "charge_e": 0.9, "volume_Å³": 10.9, "moment_μB": 0.0, "atoms_near": "Si -0.85 1.31 -1.86; Ta 1.69 -1.20 1.37; Ta -0.56 2.37 0.83; Ta -0.30 -2.51 -0.78; Si 2.04 1.54 1.01; Ta 1.02 -0.49 -2.63; Ta -1.26 -1.75 1.89; Ta -3.00 0.85 -0.14; Ta 1.47 2.51 -1.38; Si -2.70 -1.94 -0.36; Ta 3.30 0.47 -0.85; Ta -1.90 -0.86 -2.74; Ta 0.76 1.29 3.13"}, "host_atoms_displaced_over_1_Å_at_the_start": {"Ta": 1}, "rise_in_the_cell's_pressure_on_insertion_GPa": 2.06, "estimated_change_at_a_relaxed_volume_eV": {"solution_energy": -0.11, "barrier": -0.01}, "at_the_top": {"neighbours": {"Si": {"count": 2, "shortest_Å": 2.49, "mean_Å": 2.5}, "Ta": {"count": 7, "shortest_Å": 2.37, "mean_Å": 2.68}}, "charge_e": 0.66, "volume_Å³": 10.8, "moment_μB": 0.0, "atoms_near": "Ta 0.35 -1.05 2.10; Si -1.87 0.96 -1.35; Ta 0.17 -0.50 -2.44; Si 1.09 1.68 1.51; Ta -1.57 -2.06 -0.37; Ta 2.49 0.74 -0.60; Ta -1.57 1.83 1.30; Ta 0.30 2.69 -0.91; Ta 1.02 -2.77 -0.55; Si 2.66 -1.39 -1.75"}, "moving_most_across_the_top": "the guest", "at_the_end": {"neighbours": {"Si": {"count": 3, "shortest_Å": 2.49, "mean_Å": 2.75}, "Ta": {"count": 10, "shortest_Å": 2.41, "mean_Å": 2.95}}, "charge_e": 0.8, "volume_Å³": 10.6, "moment_μB": 0.0}, "jump_Å": 2.08, "neighbours_left_behind": 5, "other_atoms_that_moved_over_1_Å": [], "band": [[0.0, 0.0], [0.1, 0.06], [0.2, 0.16], [0.5, 0.39], [0.7, 0.61], [0.9, 0.87], [1.2, 1.04], [1.5, 0.87], [1.8, 0.54], [2.0, 0.29], [2.1, 0.23]], "other_bands'_tops_eV": ["1.04", "1.04", "1.12", "1.21 (unfinished)", "1.31 (unfinished)", "1.69 (unfinished)"], "moved_with_spin": false, "rise_in_the_cell's_pressure_from_start_to_top_GPa": 0.06}}, {"cell": 1, "solution_energy_eV": {"r²SCAN": 0.8, "PBEsol": 0.72, "RPBE": 0.69}, "barrier_eV": {"r²SCAN": 0.84, "PBEsol": 0.81, "RPBE": 0.82}, "top_over_the_element_eV": {"r²SCAN": 1.64, "PBEsol": 1.53, "RPBE": 1.51}, "end_over_start_eV": {"r²SCAN": 0.43, "PBEsol": 0.41, "RPBE": 0.5}, "log10_of_the_hop's_rate_per_s": {"100 °C": {"r²SCAN": 1.6, "PBEsol": 1.9, "RPBE": 1.9, "spread": 0.3}, "400 °C": {"r²SCAN": 6.9, "PBEsol": 7.1, "RPBE": 7.0, "spread": 0.2}}, "in_r²SCAN": {"start's_distance_from_the_void_Å": 1.0, "at_the_start": {"neighbours": {"Si": {"count": 3, "shortest_Å": 2.4, "mean_Å": 2.5}, "Ta": {"count": 9, "shortest_Å": 2.52, "mean_Å": 2.94}}, "charge_e": 0.91, "volume_Å³": 10.2, "moment_μB": 0.0}, "host_atoms_displaced_over_1_Å_at_the_start": {}, "rise_in_the_cell's_pressure_on_insertion_GPa": 2.2, "estimated_change_at_a_relaxed_volume_eV": {"solution_energy": -0.12, "barrier": -0.02}, "at_the_top": {"neighbours": {"Si": {"count": 4, "shortest_Å": 2.55, "mean_Å": 2.7}, "Ta": {"count": 8, "shortest_Å": 2.64, "mean_Å": 3.02}}, "charge_e": 0.97, "volume_Å³": 11.0, "moment_μB": 0.0, "atoms_near": "Si 1.37 -0.68 2.04; Si -2.23 -0.84 0.97; Ta -0.51 -1.59 -2.04; Si 2.05 1.15 -1.23; Ta 1.45 1.91 1.36; Ta 2.15 -1.61 -0.72; Ta -0.47 1.80 -2.11; Ta -2.33 1.66 0.17; Si -2.46 -0.06 -1.73; Ta -0.39 -2.73 1.67; Ta -1.19 -0.46 3.26; Si 0.29 -3.52 -0.66; Si -1.26 2.18 2.56"}, "moving_most_across_the_top": "Ta, 2.8 Å from the guest", "at_the_end": {"neighbours": {"Si": {"count": 5, "shortest_Å": 2.49, "mean_Å": 2.74}, "Ta": {"count": 8, "shortest_Å": 2.72, "mean_Å": 3.07}}, "charge_e": 1.04, "volume_Å³": 10.8, "moment_μB": 0.0}, "jump_Å": 2.29, "neighbours_left_behind": 4, "other_atoms_that_moved_over_1_Å": ["Ta 2.1"], "band": [[0.0, 0.0], [0.8, 0.65], [1.4, 0.49], [1.6, 0.25], [1.8, 0.38], [2.0, 0.9], [2.3, 0.38]], "other_bands'_tops_eV": ["1.57", "1.63 (to no well)", "1.56 (unfinished)", "2.25 (unfinished)", "3.44 (unfinished)"], "moved_with_spin": false, "rise_in_the_cell's_pressure_from_start_to_top_GPa": 0.17}}, {"cell": 2, "took_the_site_of_a_host_atom": "Si", "solution_energy_eV": {"r²SCAN": 0.85, "PBEsol": 0.85, "RPBE": 0.83}, "end_over_start_eV": {"PBEsol": 0.85, "RPBE": 0.85}, "log10_of_the_hop's_rate_per_s": {"100 °C": {"r²SCAN": -8.1, "PBEsol": -7.8, "RPBE": -6.6, "spread": 1.5}, "400 °C": {"r²SCAN": 1.5, "PBEsol": 1.7, "RPBE": 2.3, "spread": 0.8}}, "in_r²SCAN": {"start's_distance_from_the_void_Å": 1.7, "at_the_start": {"neighbours": {"Si": {"count": 3, "shortest_Å": 2.63, "mean_Å": 2.76}, "Ta": {"count": 10, "shortest_Å": 2.58, "mean_Å": 3.03}}, "charge_e": 0.99, "volume_Å³": 11.1, "moment_μB": 0.0, "atoms_near": "Ta -2.19 1.04 0.88; Si 0.97 2.36 -0.62; Ta 1.60 -1.96 0.81; Si 0.65 -1.73 -1.93; Ta -1.52 -0.12 -2.36; Ta 1.23 0.83 -2.48; Ta 0.24 0.08 2.93; Si -2.71 -1.20 -0.35; Ta 2.66 1.09 0.83; Ta -1.54 -1.93 1.87; Ta 0.32 2.73 1.74; Ta -1.35 2.79 -1.35"}, "host_atoms_displaced_over_1_Å_at_the_start": {"Si": 1}, "rise_in_the_cell's_pressure_on_insertion_GPa": 2.03, "estimated_change_at_a_relaxed_volume_eV": {"solution_energy": -0.11, "barrier": -0.05}, "at_the_top": {"neighbours": {"Si": {"count": 4, "shortest_Å": 2.48, "mean_Å": 2.66}, "Ta": {"count": 9, "shortest_Å": 2.72, "mean_Å": 3.06}}, "charge_e": 1.06, "volume_Å³": 10.7, "moment_μB": 0.0}, "moving_most_across_the_top": "Si, 2.5 Å from the guest", "at_the_end": {"neighbours": {"Si": {"count": 2, "shortest_Å": 2.55, "mean_Å": 2.65}, "Ta": {"count": 9, "shortest_Å": 2.72, "mean_Å": 3.05}}, "charge_e": 1.02, "volume_Å³": 11.7, "moment_μB": 0.0}, "jump_Å": 2.06, "neighbours_left_behind": 6, "other_atoms_that_moved_over_1_Å": ["Si 3.1", "Si 2.8", "Ta 2.1"], "band": [[0.0, 0.0], [1.1, 1.06], [1.9, 0.12], [1.9, 0.38], [1.9, 1.52], [2.1, 1.2], [2.1, 0.86]], "other_bands'_tops_eV": ["3.55", "3.78 (unfinished)", "4.92 (unfinished)"], "moved_with_spin": false, "rise_in_the_cell's_pressure_from_start_to_top_GPa": 0.41}}, {"cell": 2, "solution_energy_eV": {"r²SCAN": 1.28, "PBEsol": 1.13, "RPBE": 1.27}, "barrier_eV": {"r²SCAN": 1.2, "PBEsol": 1.07, "RPBE": 1.04}, "top_over_the_element_eV": {"r²SCAN": 2.47, "PBEsol": 2.19, "RPBE": 2.31}, "end_over_start_eV": {"r²SCAN": 0.72, "PBEsol": 0.7, "RPBE": 0.64}, "log10_of_the_hop's_rate_per_s": {"100 °C": {"r²SCAN": -3.3, "PBEsol": -1.5, "RPBE": -1.1, "spread": 2.2}, "400 °C": {"r²SCAN": 4.2, "PBEsol": 5.2, "RPBE": 5.4, "spread": 1.2}}, "host_settled_by_eV": {"r²SCAN": 0.09}, "in_r²SCAN": {"start's_distance_from_the_void_Å": 1.3, "at_the_start": {"neighbours": {"Si": {"count": 3, "shortest_Å": 2.52, "mean_Å": 2.61}, "Ta": {"count": 10, "shortest_Å": 2.35, "mean_Å": 3.02}}, "charge_e": 0.79, "volume_Å³": 10.4, "moment_μB": 0.0, "atoms_near": "Ta -1.38 -1.40 1.28; Ta 1.25 1.11 -1.66; Si -1.75 1.58 0.88; Si 1.89 -1.46 -1.14; Si 1.17 -0.30 2.36; Ta 1.00 2.39 0.93; Ta -0.60 -2.26 -1.47; Ta 2.95 0.17 0.65; Ta -2.87 0.13 -1.07; Ta -1.32 2.51 -1.62; Ta 1.27 -2.84 1.23; Ta -0.69 1.25 3.26"}, "host_atoms_displaced_over_1_Å_at_the_start": {}, "rise_in_the_cell's_pressure_on_insertion_GPa": 1.83, "estimated_change_at_a_relaxed_volume_eV": {"solution_energy": -0.09, "barrier": -0.01}, "at_the_top": {"neighbours": {"Si": {"count": 2, "shortest_Å": 2.52, "mean_Å": 2.62}, "Ta": {"count": 9, "shortest_Å": 2.39, "mean_Å": 2.98}}, "charge_e": 0.8, "volume_Å³": 11.4, "moment_μB": 0.0, "atoms_near": "Ta 1.37 0.13 -1.95; Ta -1.04 -2.07 0.95; Si -2.11 0.51 1.28; Ta 1.73 1.78 0.71; Si 1.50 -0.96 2.05; Ta -2.56 -0.56 -1.33; Ta -1.11 1.90 -2.04; Ta -0.23 0.68 2.98; Ta -0.23 -2.77 -1.69; Si 2.27 -2.21 -1.28; Ta 3.36 -0.53 0.39; Si 1.40 2.80 -1.62"}, "moving_most_across_the_top": "the guest", "at_the_end": {"neighbours": {"Si": {"count": 3, "shortest_Å": 2.33, "mean_Å": 2.68}, "Ta": {"count": 9, "shortest_Å": 2.54, "mean_Å": 2.93}}, "charge_e": 0.91, "volume_Å³": 10.7, "moment_μB": 0.0}, "jump_Å": 2.29, "neighbours_left_behind": 6, "other_atoms_that_moved_over_1_Å": ["Si 1.4"], "band": [[0.0, 0.0], [0.1, 0.23], [0.4, 0.77], [0.8, 1.25], [1.3, 1.09], [1.6, 1.01], [2.0, 0.81], [2.3, 0.65]], "other_bands'_tops_eV": ["1.25", "1.38", "1.48 (unfinished)", "1.48 (unfinished)", "2.77 (unfinished)"], "moved_with_spin": false, "rise_in_the_cell's_pressure_from_start_to_top_GPa": 0.13}}, {"cell": 3, "took_the_site_of_a_host_atom": "Ta", "solution_energy_eV": {"r²SCAN": 1.01, "PBEsol": 0.84, "RPBE": 1.03}, "barrier_eV": {"r²SCAN": 1.79, "PBEsol": 1.68, "RPBE": 1.6}, "top_over_the_element_eV": {"r²SCAN": 2.8, "PBEsol": 2.52, "RPBE": 2.62}, "end_over_start_eV": {"r²SCAN": 0.63, "PBEsol": 0.6, "RPBE": 0.52}, "log10_of_the_hop's_rate_per_s": {"100 °C": {"r²SCAN": -11.2, "PBEsol": -9.8, "RPBE": -8.7, "spread": 2.5}, "400 °C": {"r²SCAN": -0.2, "PBEsol": 0.6, "RPBE": 1.2, "spread": 1.4}}, "in_r²SCAN": {"start's_distance_from_the_void_Å": 2.3, "at_the_start": {"neighbours": {"Si": {"count": 3, "shortest_Å": 2.6, "mean_Å": 2.71}, "Ta": {"count": 11, "shortest_Å": 2.78, "mean_Å": 3.07}}, "charge_e": 1.18, "volume_Å³": 10.9, "moment_μB": 0.0}, "host_atoms_displaced_over_1_Å_at_the_start": {"Si": 1, "Ta": 4}, "rise_in_the_cell's_pressure_on_insertion_GPa": 1.98, "estimated_change_at_a_relaxed_volume_eV": {"solution_energy": -0.1, "barrier": -0.02}, "at_the_top": {"neighbours": {"Si": {"count": 2, "shortest_Å": 2.67, "mean_Å": 2.9}, "Ta": {"count": 9, "shortest_Å": 2.5, "mean_Å": 2.85}}, "charge_e": 0.84, "volume_Å³": 11.3, "moment_μB": 0.0}, "moving_most_across_the_top": "the guest", "at_the_end": {"neighbours": {"Si": {"count": 3, "shortest_Å": 2.51, "mean_Å": 2.62}, "Ta": {"count": 11, "shortest_Å": 2.82, "mean_Å": 3.13}}, "charge_e": 1.19, "volume_Å³": 10.9, "moment_μB": 0.0}, "jump_Å": 2.87, "neighbours_left_behind": 8, "other_atoms_that_moved_over_1_Å": ["Ta 3.0", "Ta 2.4", "Ta 1.5", "Ta 1.1"], "band": [[0.0, 0.0], [0.0, 0.5], [0.2, 0.79], [1.2, 1.22], [1.5, 1.32], [1.8, 1.72], [2.3, 1.38], [2.3, 1.36], [2.5, 1.47], [2.7, 1.11], [2.9, 0.63]], "other_bands'_tops_eV": ["1.94", "1.18 (to no well)", "1.18 (to no well)", "1.18 (to no well)", "2.66 (unfinished)", "2.98 (unfinished)"], "moved_with_spin": false, "rise_in_the_cell's_pressure_from_start_to_top_GPa": 0.16}}, {"cell": 3, "took_the_site_of_a_host_atom": "Si", "solution_energy_eV": {"r²SCAN": 0.77, "PBEsol": 0.72, "RPBE": 0.72}, "barrier_eV": {"r²SCAN": 1.38, "PBEsol": 1.18, "RPBE": 1.24}, "top_over_the_element_eV": {"r²SCAN": 2.15, "PBEsol": 1.9, "RPBE": 1.96}, "end_over_start_eV": {"r²SCAN": 1.12, "PBEsol": 0.96, "RPBE": 1.07}, "log10_of_the_hop's_rate_per_s": {"100 °C": {"r²SCAN": -5.7, "PBEsol": -3.1, "RPBE": -3.9, "spread": 2.6}, "400 °C": {"r²SCAN": 2.8, "PBEsol": 4.3, "RPBE": 3.9, "spread": 1.5}}, "in_r²SCAN": {"start's_distance_from_the_void_Å": 2.1, "at_the_start": {"neighbours": {"Si": {"count": 1, "shortest_Å": 2.57, "mean_Å": 2.57}, "Ta": {"count": 9, "shortest_Å": 2.48, "mean_Å": 2.77}}, "charge_e": 0.77, "volume_Å³": 11.1, "moment_μB": 0.0, "atoms_near": "Ta -2.02 -1.43 0.11; Si 1.69 -1.36 -1.38; Ta 0.21 2.59 -0.50; Ta 2.62 0.29 0.33; Ta 0.75 -2.57 0.59; Ta -2.08 0.98 -1.56; Ta 0.95 0.84 2.53; Ta -1.51 1.85 1.61; Ta -0.68 -1.71 -2.26; Ta 1.12 0.84 -2.61; Si 2.27 -1.40 2.31"}, "host_atoms_displaced_over_1_Å_at_the_start": {"Si": 1}, "rise_in_the_cell's_pressure_on_insertion_GPa": 2.21, "estimated_change_at_a_relaxed_volume_eV": {"solution_energy": -0.13, "barrier": 0.02}, "at_the_top": {"neighbours": {"Si": {"count": 2, "shortest_Å": 2.54, "mean_Å": 2.64}, "Ta": {"count": 9, "shortest_Å": 2.42, "mean_Å": 2.9}}, "charge_e": 0.88, "volume_Å³": 10.7, "moment_μB": 0.0}, "moving_most_across_the_top": "Ta, 2.9 Å from the guest", "at_the_end": {"neighbours": {"Si": {"count": 3, "shortest_Å": 2.58, "mean_Å": 2.73}, "Ta": {"count": 9, "shortest_Å": 2.43, "mean_Å": 2.92}}, "charge_e": 0.76, "volume_Å³": 10.8, "moment_μB": 0.0}, "jump_Å": 2.17, "neighbours_left_behind": 3, "other_atoms_that_moved_over_1_Å": ["Ta 1.8", "Si 1.1"], "band": [[0.0, 0.0], [0.1, 0.02], [0.3, 0.04], [0.6, 0.16], [0.8, 0.22], [0.9, 0.25], [1.1, 0.39], [1.4, 0.91], [1.8, 1.3], [2.0, 1.13], [2.2, 1.01]], "other_bands'_tops_eV": ["1.31", "1.51 (unfinished)", "2.30 (unfinished)", "2.81 (unfinished)", "3.65 (unfinished)"], "moved_with_spin": false, "rise_in_the_cell's_pressure_from_start_to_top_GPa": -0.18}}], "run_times": ["a search for paths on the learned potential PET-MAD-S 1.6 (101 atoms): 2,635 s on 16 vCPUs (Intel Xeon).", "r²SCAN relaxations and elastic bands in our DFT code, for a guest in a void, 10 runs (101 atoms): 933 to 8,686 s each on 16 vCPUs (AMD EPYC, AMD EPYC 9755, Intel Xeon).", "searches for saddles and their ends with a learned potential, and not DFT, 7 runs (101 atoms): 43 to 136 s each on one shared H100.", "a search for paths on the learned potential PET-MAD-S 1.6, 3 runs (101 atoms): 1,148 to 1,697 s each on 4 vCPUs (AMD EPYC).", "r²SCAN relaxations and elastic bands in our DFT code, for a guest in a void, 7 runs (101 atoms): 57 to 126 s each on one H100.", "searches for lower electronic states, and single points in r²SCAN, PBEsol and RPBE, in our DFT code, 5 runs (100 to 101 atoms): 52 to 183 s each on one H100.", "searches for lower electronic states, and single points in r²SCAN, PBEsol and RPBE, in our DFT code, 3 runs (100 to 101 atoms): 3,284 to 11,694 s each on 16 vCPUs (AMD EPYC, AMD EPYC 9755, Intel Xeon).", "r²SCAN relaxation of an element's crystal in our DFT code (2 atoms): 12 s on 8 vCPUs (AMD EPYC).", "PBEsol relaxation of an element's crystal in our DFT code (2 atoms): 8 s on 8 vCPUs (AMD EPYC).", "RPBE relaxation of an element's crystal in our DFT code (2 atoms): 8 s on 8 vCPUs (AMD EPYC).", "searches for lower electronic states, and single points in r²SCAN, PBEsol and RPBE, in our DFT code, 2 runs (100 atoms): 44 to 47 s each on one H200."]}